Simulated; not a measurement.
{"formula": "CaMnSbO6", "space_group": "P-31c", "property": "relaxed structure and formation energy", "method": {"name": "r²SCAN+U (U = 1.7 eV on Mn)", "program": "dft", "known_error": "On oxides and halides with a U in our tests, it missed measured formation enthalpies by 0.03 eV per atom and volumes by 1% on average. Its competing phases and elements may have used any of our builds. Put on one zero, their energies agreed within 0.13 meV per atom in nine of ten, but about one magnetic run in fifty ended in another state."}, "notes": ["A learned potential took the relaxation's first steps, and DFT finished it. No distortion of lower symmetry was looked for, except any that an order of spins or orbitals brings, so the crystal may be unstable against one.", "The values with spin–orbit coupling rest on a further run, with no atom moved and the spins started along c. All the others leave it out.", "The hull is built from a list of measured and predicted phases of these elements, in the same method. Most of those were relaxed by a learned potential and then loosely by DFT, which in a few left the potential's cell as it was.", "The energies of the metals with a U, and of O₂, F₂ and Cl₂, each have a shift that is fitted to measured formation enthalpies.", "The states at the Fermi level are averaged over about 0.1 eV.", "The formation energy is relative to fcc Ca, Mn's fitted energy, rhombohedral Sb and O₂'s fitted energy.", "Our list of phases has no other structure of this formula, so none was compared.", "r²SCAN+U can choose the wrong magnetic order, or give one to a crystal that really has none."], "caution": "Some of these results are doubtful; see the notes after them.", "values": {"formation_energy_eV_per_atom": -1.986, "energy_above_hull_meV_per_atom": 130, "band_gap_eV": 0.0, "states_at_fermi_level_per_eV_per_atom": 0.58, "unenhanced_sommerfeld_coefficient_mJ_per_K2_per_mol_of_atoms": 1.36, "density_g_per_cm3": 4.62, "volume_Å3_per_atom": 12.5, "magnetic_order": "ferromagnetic", "kind_of_order_is_decided_in_this_method": true, "net_moment_μB_per_formula_unit": 2.0, "formation_energy_with_spin_orbit_eV_per_atom": -1.981, "band_gap_with_spin_orbit_eV": 0.0, "states_at_fermi_level_with_spin_orbit_per_eV_per_atom": 0.58, "dimensions_of_bonding": 3, "is_polar": false, "nearest_neighbours_Å": {"Mn–O": 1.89, "Sb–O": 1.98, "Ca–O": 2.36}, "neighbours": {"Ca": "6 O at 2.36 Å [CaO₆ octahedron]", "Mn": "6 O at 1.89 Å [MnO₆ octahedron, angles 83 to 94°]", "Sb": "6 O at 1.98 Å [SbO₆ octahedron, angles 79 to 94°]", "O": "1 Mn at 1.89 Å, 1 Sb at 1.98 Å (Mn–O–Sb 99°) and 1 Ca at 2.36 Å"}, "shortest_distances_of_other_pairs_Å": {"Mn–Sb": 2.95, "Ca–Mn": 3.86, "Ca–Sb": 3.86}, "lowest_mixture_of_other_formulas": [{"formula": "CaSb2O6", "space_group": "P-31m", "share_of_atoms": 0.5, "formation_energy_eV_per_atom": -2.169, "structure_is_from": "the Materials Project"}, {"formula": "Ca2Mn3O8", "space_group": "C2/m", "share_of_atoms": 0.361, "formation_energy_eV_per_atom": -2.432, "structure_is_from": "the Materials Project"}, {"formula": "MnO2", "space_group": "P4_2/mnm", "share_of_atoms": 0.083, "formation_energy_eV_per_atom": -1.836, "structure_is_from": "the Materials Project"}, {"formula": "O2", "share_of_atoms": 0.056}], "energy_above_that_mixture_meV_per_atom": 130}, "structure": {"cell": {"a": 5.114, "c": 9.931}, "sites": [["Ca", "2b", 0, 0, 0], ["Mn", "2c", "1/3", "2/3", 0.25], ["Sb", "2d", "2/3", "1/3", 0.25], ["O", "12i", 0.0134, 0.3758, 0.1432]], "relaxed_in": "r²SCAN+U (U = 1.7 eV on Mn)", "before_relaxation": {"source": "a calculated one from the Alexandria database", "space_group": "P-31c", "cell": {"a": 5.201, "c": 10.019}, "sites": [["Ca", "2b", 0, 0, 0], ["Mn", "2c", "1/3", "2/3", 0.25], ["Sb", "2d", "2/3", "1/3", 0.25], ["O", "12i", 0.0115, 0.3734, 0.1426]]}}, "notes_on_the_results": {"notes": ["Through its 6 O, Ca shares corners with 6 Mn and 6 Sb. Through its 6 O, Mn shares edges with 3 Sb, and corners with 6 Ca. Through its 6 O, Sb shares edges with 3 Mn, and corners with 6 Ca.", "Occupations of the d shells' natural orbitals, out of 1 for each spin, with U = 1.7 eV on Mn: Mn, majority 0.96 × 3, 0.51 × 2 and minority 0.34 × 2, 0.13 × 2, 0.11.", "The electrons with a U may settle in several states, and this is the lowest that a search found in this cell.", "The crystal comes out as a metal with its U, which suits insulators: a U favours moments, and an order of charges or orbitals that would open a gap can be missed."]}, "run_times": {"relaxation_and_ground_state": ["The learned potential PET-OMat, first guess at the structure, which DFT may not use (18 atoms): 9 s on 4 vCPUs (AMD EPYC).", "r²SCAN+U single point, 16 runs (18 atoms): from 9 s (32 k-points, spin-polarised, light settings) to 35 s (150 k-points, spin-polarised, light settings) on 4 vCPUs (AMD EPYC), summing to 5.3 min.", "r²SCAN+U single point, 15 runs (spin-polarised): from 9 s (18 atoms, 108 k-points, light settings) to 43 s (36 atoms, 300 k-points) on 16 vCPUs (AMD EPYC), summing to 5.3 min.", "r²SCAN+U search for the lowest filling of the orbitals, 2 runs (18 atoms, 12 k-points, spin-polarised, light settings): 11 to 13 s each on 4 vCPUs (AMD EPYC).", "r²SCAN+U relaxation, 5 runs (spin-polarised): from 24 s (18 atoms, 256 k-points, 6 steps) to 1.9 min (36 atoms, 96 k-points, 9 steps) on 16 vCPUs (AMD EPYC), summing to 4.5 min.", "r²SCAN+U single point with band energies, 2 runs (18 atoms, 600 k-points, spin-polarised): 25 s (bands at 36 k-points) and 36 s (bands at 144 k-points) on 16 vCPUs (AMD EPYC).", "r²SCAN+U single point with density of states (18 atoms, 108 k-points, 864-point k-mesh for the density of states, spin-polarised): 20 s on 16 vCPUs (AMD EPYC).", "r²SCAN+U+SOC single point with density of states (18 atoms, 108 k-points, 864-point k-mesh for the density of states): 47 s on 16 vCPUs (AMD EPYC).", "Together these used 3.6 vCPU-hours."]}}